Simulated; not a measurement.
{"formula": "CdHPO3", "space_group": "R-3", "property": "phonon spectrum", "method": {"name": "harmonic phonons by finite displacements in r²SCAN", "program": "The DFT code for the forces and phonopy 4.13 for the interpolation, with our own scripts for the force constants and sums", "known_error": "In our tests of r²SCAN on insulators without moments, the highest optical frequency at Γ, without any longitudinal shift, was typically 1.3% from the measured one (91 crystals) and the entropy at 298 K 1.2% (62), with nine in ten within about 6 and 4%, but one soft polar mode was 30% too low."}, "notes": ["The force constants are from frozen waves at 4 distinct wavevectors, on a superlattice that is at least 16 Å across.", "The LO–TO splitting is from Born charges and ε∞ found by perturbation theory with r²SCAN.", "The sums over the modes are given whether or not the crystal survives to each temperature, and leave out anharmonicity and thermal expansion.", "An instability between the calculated wavevectors could be missed, as could a weak one to a uniform strain.", "The Debye temperature is that of a Debye spectrum with the same mean frequency, and can lie far from the usual one, which rests on the sound waves.", "The dispersion's lines are in the reciprocal axes of the conventional cell, and run from Γ up to the wave that doubles the primitive cell. A point with * is interpolated, which is least sure for the lowest branches, and can make a real mode imaginary. At ζ = 0 the longitudinal modes have their shift for that direction. Only the lowest and the highest modes are listed, and … stands for the rest.", "Wavevectors q are in the reciprocal axes of the conventional cell. After ≡ comes the shortest equivalent one.", "The remaining notes are on the crystal's structure and ground state.", "The gap in r²SCAN is typically 20 to 30% too narrow, by our tests."], "values": {"has_imaginary_modes": false, "highest_frequency_cm-1": 2485, "optical_frequencies_at_gamma_cm-1": [64, 76, 76, 79, 86, 86, 86, 92, 92, 106, 107, 113, 113, 119, 119, 128, 129, 129, 143, 143, 146, 158, 171, 171, 183, 183, 186, 188, 191, 191, 199, 199, 202, 208, 218, 218, 223, 223, 224, 247, 250, 250, 250, 250, 254, 268, 283, 283, 290, 317, 317, 430, 436, 450, 450, 455, 455, 507, 507, 508, 516, 518, 518, 571, 571, 571, 571, 573, 590, 978, 978, 982, 991, 991, 1003, 1003, 1004, 1004, 1005, 1005, 1015, 1017, 1017, 1017, 1017, 1021, 1025, 1039, 1044, 1049, 1049, 1060, 1060, 1085, 1091, 1091, 1108, 1108, 1131, 2467, 2467, 2472, 2472, 2473, 2484], "frequencies_at_zone_boundary_cm-1": {"q = (0, 1/2, 1) ≡ (1/2, 1/2, 0)": [38, 54, 62, 64, 74, 80, 80, 82, 83, 88, 95, 96, 96, 100, 110, 114, 117, 121, 124, 131, 134, 136, 150, 153, 154, 164, 165, 171, 177, 185, 187, 189, 193, 194, 201, 204, 208, 208, 223, 225, 229, 231, 235, 240, 248, 253, 264, 267, 281, 283, 284, 301, 315, 328, 432, 434, 451, 454, 456, 457, 506, 506, 507, 518, 518, 519, 566, 571, 574, 576, 584, 591, 978, 983, 984, 989, 993, 1002, 1004, 1005, 1005, 1005, 1007, 1011, 1016, 1016, 1017, 1018, 1022, 1026, 1049, 1050, 1051, 1056, 1059, 1070, 1076, 1080, 1104, 1122, 1135, 1136, 2467, 2468, 2472, 2473, 2475, 2484], "q = (1/2, 0, 1/2)": [42, 58, 64, 69, 72, 77, 80, 80, 85, 89, 93, 96, 98, 99, 107, 110, 113, 116, 131, 134, 138, 140, 149, 152, 162, 162, 165, 171, 178, 181, 182, 187, 189, 194, 201, 208, 210, 211, 218, 223, 228, 230, 236, 238, 253, 254, 270, 274, 280, 283, 287, 292, 317, 323, 439, 439, 442, 444, 459, 460, 505, 505, 509, 516, 521, 523, 562, 571, 573, 577, 581, 594, 979, 984, 984, 987, 992, 1002, 1004, 1004, 1005, 1006, 1006, 1012, 1016, 1017, 1018, 1018, 1023, 1023, 1047, 1049, 1057, 1057, 1062, 1064, 1080, 1082, 1102, 1105, 1140, 1140, 2467, 2468, 2472, 2473, 2475, 2484], "q = (0, 0, 3/2) ≡ (0, 1, 1/2)": [49, 49, 52, 68, 68, 75, 78, 80, 80, 82, 82, 82, 106, 106, 118, 119, 119, 129, 130, 136, 140, 140, 143, 143, 157, 157, 170, 170, 171, 196, 196, 196, 200, 200, 200, 202, 211, 211, 221, 221, 224, 224, 238, 238, 259, 259, 260, 267, 273, 273, 276, 276, 288, 350, 440, 440, 442, 442, 458, 462, 502, 511, 511, 518, 518, 520, 571, 572, 572, 578, 578, 592, 986, 986, 986, 986, 994, 1003, 1003, 1003, 1006, 1006, 1006, 1008, 1014, 1014, 1018, 1018, 1022, 1025, 1049, 1049, 1050, 1050, 1051, 1059, 1084, 1104, 1120, 1120, 1122, 1122, 2470, 2470, 2472, 2472, 2473, 2484]}, "dispersion_cm-1": {"(ζ, 0, 0)": {"ζ = 0": [0, 0, 0, 64, 76, 76, 79, 85, 86, 92, 92, 93, 107, 107, 113, 114, 119, 119, 128, 129, "…", 2467, 2467, 2472, 2473, 2475, 2484], "ζ = 3/4*": [46, 51, 58, 65, 72, 77, 81, 83, 85, 89, 90, 97, 99, 101, 110, "…", 2468, 2473, 2473, 2475, 2485], "ζ = 3/2": [38, 54, 62, 64, 74, 80, 80, 82, 83, 88, 95, 96, 96, 100, 109, "…", 2468, 2472, 2473, 2475, 2485]}, "(ζ, ζ, 0)": {"ζ = 0": [0, 0, 0, 64, 76, 76, 79, 85, 86, 92, 92, 93, 107, 107, 113, 114, 119, 119, 128, 129, "…", 2467, 2467, 2472, 2473, 2475, 2484], "ζ = 1/3*": [30, 44, 64, 67, 68, 71, 81, 85, 87, 89, 94, 95, 100, 102, 111, "…", 2468, 2472, 2473, 2475, 2485], "ζ = 1/2": [38, 54, 62, 64, 74, 80, 80, 82, 83, 88, 95, 96, 96, 100, 109, "…", 2468, 2472, 2473, 2475, 2485]}, "(0, 0, ζ)": {"ζ = 0": [0, 0, 0, 64, 76, 76, 79, 86, 86, 86, 92, 92, 107, 112, 113, 113, 119, 119, 128, 129, 129, 143, 143, 152, "…", 1157, 2467, 2467, 2472, 2472, 2476, 2484], "ζ = 3/4*": [58, 58, 68, 68, 70, 77, 77, 78, 88, 92, 92, 95, 100, 100, 103, 115, 116, 116, 131, 131, 132, 143, 143, "…", 1137, 2467, 2467, 2474, 2474, 2474, 2485], "ζ = 3/2": [49, 49, 52, 68, 68, 75, 78, 80, 80, 82, 82, 82, 106, 106, 118, 119, 119, 129, 130, 136, 140, 140, "…", 1122, 1122, 2470, 2470, 2472, 2472, 2473, 2484]}}, "density_of_states": {"bin_width_cm-1": 200, "percent_of_modes": [32, 18, 17, 0, 5, 23, 0, 0, 0, 0, 0, 0, 6]}, "mean_frequency_cm-1": 595, "mean_frequency_by_element_cm-1": {"Cd": 121, "H": 1436, "P": 582, "O": 478}, "debye_temperature_of_the_mean_frequency_K": 1142, "widest_gap_cm-1": 1310, "branch_groups": [{"branches": 54, "range_cm-1": [0, 350], "kinetic_energy_percent": {"O": 51, "Cd": 33, "P": 14}}, {"branches": 6, "range_cm-1": [430, 462], "kinetic_energy_percent": {"O": 83, "P": 15}}, {"branches": 6, "range_cm-1": [502, 523], "kinetic_energy_percent": {"O": 86, "P": 12}}, {"branches": 6, "range_cm-1": [562, 595], "kinetic_energy_percent": {"O": 59, "P": 39}}, {"branches": 5, "range_cm-1": [977, 994], "kinetic_energy_percent": {"O": 85, "P": 12}}, {"branches": 13, "range_cm-1": [1002, 1026], "kinetic_energy_percent": {"H": 83, "O": 13}}, {"branches": 12, "range_cm-1": [1039, 1157], "kinetic_energy_percent": {"O": 58, "P": 41}}, {"branches": 5, "range_cm-1": [2467, 2476], "kinetic_energy_percent": {"H": 97}}, {"branches": 1, "range_cm-1": [2484, 2485], "kinetic_energy_percent": {"H": 97}}], "zero_point_energy_meV_per_atom": 110.7, "vibrational_free_energy_meV_per_atom": {"50 K": 110, "100 K": 109, "200 K": 99, "298 K": 83, "600 K": 4, "1000 K": -149}, "vibrational_entropy_J_per_K_mol_atoms": {"50 K": 1.8, "100 K": 5.7, "200 K": 12.8, "298 K": 18.4, "600 K": 31.0, "1000 K": 42.0}, "isochoric_heat_capacity_J_per_K_mol_atoms": {"50 K": 3.6, "100 K": 7.9, "200 K": 12.6, "298 K": 15.4, "600 K": 20.3, "1000 K": 22.7}, "isochoric_specific_heat_at_298_K_J_per_g_K": 0.482, "mean_on_site_force_constant_N_per_m": {"Cd": 130, "H": 155, "P": 960, "O": 328}, "rms_displacement_along_one_axis_at_298_K_Å": {"Cd": 0.098, "H": 0.168, "P": 0.089, "O": 0.114}, "rms_displacement_along_one_axis_at_0_K_Å": {"Cd": 0.04, "H": 0.132, "P": 0.045, "O": 0.063}, "rms_displacement_by_axis_at_298_K_Å": {"Cd": {"c": 0.094, "perpendicular to c": 0.1}, "H": {"c": 0.166, "perpendicular to c": 0.169}, "P": {"c": 0.09, "perpendicular to c": 0.088}, "O": {"c": 0.113, "perpendicular to c": 0.114}}}, "structure": {"cell": {"a": 13.575, "c": 8.393}, "sites": [["Cd", "18f", 0.0488, 0.271, 0.0937], ["H", "18f", 0.022, 0.9092, 0.3839], ["P", "18f", 0.0218, 0.1876, 0.7133], ["O", "18f", 0.0123, 0.732, 0.3636], ["O", "18f", 0.0322, 0.8527, 0.1221], ["O", "18f", 0.0888, 0.8488, 0.7203]], "relaxed_in": "r²SCAN", "starting_structure": "a measured one from the Crystallography Open Database"}, "ground_state": {"method": "r²SCAN", "program": "dft", "energy_above_hull_meV_per_atom": 0, "magnetic_order": "none"}, "notes_on_the_results": {"notes": ["The optical frequencies at Γ are without the shift of the longitudinal modes, which takes none above the highest.", "The zone's boundary is listed only where a wave doubles the cell. The softest mode there has 64% of its kinetic energy on Cd, 22% on O and 13% on P."]}, "run_times": {"this_property": ["r²SCAN single point (36 atoms, 32 k-points): 20 s on 4 vCPUs (AMD EPYC).", "r²SCAN single point, 162 runs: from 11 s (36 atoms, 32 k-points) to 64 s (72 atoms, 16 k-points) on 16 vCPUs (AMD EPYC), summing to 79 min.", "r²SCAN DFPT permittivity and Born charges with their ground state (36 atoms, 3×3×3 k-mesh, further k-points of its own for the field's response): 23 s on 16 vCPUs (AMD EPYC).", "phonopy, phonon spectrum and thermal properties from given force constants (36 atoms): 9 s on 4 vCPUs (AMD EPYC).", "phonopy, phonon density of states from given force constants (36 atoms): 4 s on 4 vCPUs (AMD EPYC).", "phonopy, phonon dispersion from given force constants (36 atoms): 2 s on 4 vCPUs (AMD EPYC).", "Together these used 21 vCPU-hours."]}}